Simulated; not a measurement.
{"formula": "YPtAu2", "space_group": "I-4m2", "property": "plasma frequency and Fermi velocity", "method": {"name": "r²SCAN", "program": "The DFT code and BoltzTraP2 26.3.1", "known_error": "In our tests on 28 metals, its plasma frequencies missed the measured ones by 13% in the median and were mostly too high, most of all in the magnets Fe and FeSn, at 1.7 and 2.6 times the measured."}, "notes": ["BoltzTraP2 interpolated the bands from 278 irreducible k-points. The sums over the Fermi surface are at 300 K, without spin–orbit coupling. The plasma frequency is Drude's, unscreened. All electrons are taken to have one mean free path λ, which isn't calculated. Correlations that make electrons heavier are left out."], "structure": {"cell": {"a": 4.158, "c": 8.653}, "sites": [["Y", "2a", 0, 0, 0], ["Pt", "2c", 0, 0.5, 0.25], ["Au", "2b", 0, 0, 0.5], ["Au", "2d", 0, 0.5, 0.75]], "relaxed_in": "r²SCAN", "starting_structure": "a calculated one from the Alexandria database"}, "values": {"plasma_frequency_eV": 4.89, "rms_fermi_velocity_1e5_m_per_s": 8.06, "resistivity_times_mean_free_path_1e-16_ohm_m2": 17.3, "lowest_plasma_frequency_eV": 4.87, "highest_plasma_frequency_eV": 4.93, "resistivity_times_mean_free_path_along_best_axis_1e-16_ohm_m2": 16.2, "resistivity_times_mean_free_path_along_worst_axis_1e-16_ohm_m2": 17.9}, "ground_state": {"method": "r²SCAN", "program": "dft", "energy_above_hull_meV_per_atom": 69, "magnetic_order": "none"}, "notes_on_the_results": {"notes": ["The plasma frequency is 4.87 eV in the ab plane and 4.93 along c, with a root mean square of 4.89. On their own k-mesh, these sums have 0.26 states per eV and atom at the Fermi level.", "The resistivity times λ is 17.9 × 10⁻¹⁶ Ω m² in the ab plane and 16.2 along c, with a harmonic mean of 17.3."]}, "run_times": {"this_property": ["r²SCAN single point with band energies, 3 runs (4 atoms, 600 k-points): from 14 s (bands at 100 k-points) to 30 s (bands at 278 k-points) on 4 vCPUs (Intel Xeon), summing to 72 s.", "BoltzTraP2, band interpolation and Boltzmann transport, 2 runs (4 atoms, 3 bands): 10 s (100 irreducible k-points) and 11 s (278 irreducible k-points) on 4 vCPUs (AMD EPYC).", "Together these used 6.2 vCPU-minutes."]}}